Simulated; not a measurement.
{"step": "CH2OH* → CH2* + OH*", "face": "Ir(111)", "about": "Part of a network of reactions for the thermal atomic layer deposition of Ir on itself. The slab was cut from the crystal at rev-vdW-DF2's lattice (a = 3.859 Å), and is 11.1 Å thick, with its lowest 67% of atoms held. In rev-vdW-DF2's tests of this slab with Cl, CO and an adatom, a finer k-mesh than the energies' moved an energy of adsorption by up to 0.02 eV (1.0%), a wider cell (where the site was the same) by 0.05 eV (2.3%), and more held layers by 0.06 eV (2.9%), where the percentages are of those energies' mean size.", "method": "Plane-wave PAW DFT in our DFT code. rev-vdW-DF2 made the structures and vibrations, from starts that learned potentials proposed, and r²SCAN+rVV10, optB88-vdW and RPBE are single points on those structures. optB88-vdW is close kin to rev-vdW-DF2, so their agreement shows little, and RPBE has no dispersion, so it binds large fragments too weakly. A star marks what is adsorbed. Each fragment is alone in its cell on a clean face, where a film that grows is crowded and rough. Energies are electronic, with no zero-point energy unless they say so. The slab is Ir96, with its lowest 64 atoms held, in a cell of 1.03 nm² by 27.5 Å, with a dipole correction. Its k-mesh is 2×2 shifted for structures and 3×3 shifted for energies, which are extrapolated from a Gaussian smearing of 0.2 eV. Each energy had a search for lower electronic states. rev-vdW-DF2's also tested for a magnet, and the other methods have spin only where it found one. Wavenumbers are with the slab held still, so by the reduced mass the stretch of a bond to one of its atoms is too low, by up to about half where that atom is much the lighter. Reactants and products are each at their lowest found, and apart, from runs that aren't among those timed here. Atoms count as bonded within 1.22 times the sum of their covalent radii plus 0.1 Å, and hollows of different stacking aren't told apart.", "search": "The learned potential PET-MAD began 18 scans and 40 guesses with the bonds half made, and refined the lowest, which it also tried at 24 other places. Another learned potential climbed from 32 copies of the lowest tops. DFT tried 2 of the lowest paths, and a lower one may exist. Moves between sites and conformers are taken to be faster than the step. One calculator jumped between all these structures, which is the likely cause of any warning on its trajectory's energy.", "known_errors": ["Against 15 barriers of small molecules on Ru, Rh, Ir and NiAl, derived from measurements (three are those of functionals that match molecular beams, one of them RPBE), the mean absolute error was 0.41 eV (46% of the mean size) in rev-vdW-DF2, 0.50 (55%) in r²SCAN+rVV10, 0.35 (39%) in optB88-vdW and 0.16 (18%) in RPBE. On average rev-vdW-DF2 put the 7 from the gas 0.56 eV (77%) too low, the 5 splittings on the surface 0.29 eV (31%) too low and the 3 recombinations 0.28 eV (22%) too high. In rev-vdW-DF2, 29 differences between them of over 0.2 eV (0.87 on average) were 58% off, and 86% had the right sign. So rev-vdW-DF2 missed our pass mark (0.2 eV and 25%, with differences under 50% off and 85% right in sign). RPBE met it. Trends between faces are barely tested. No measured case had a halogen, a precursor or a large ligand, or was on Mo or a silicide.", "A random 162 steps were searched again on PET-MAD alone, about three times as hard and from another seed. In rev-vdW-DF2 its top was over 0.1 eV lower (about 14% of a typical barrier) in 24, and that much higher in 11. Only 10 of the lower ones were converged saddles that lead to the products, and those were at most 0.5 eV lower.", "As a test of the program alone, VASP made r²SCAN+rVV10 single points on the same structures for 1099 steps of smaller fragments without spin. Its barriers differed from our DFT code's by a mean 0.004 eV (0.6% of their mean size), and by at most 0.03."], "outcome": "The top is a saddle that was converged on DFT's forces, with a negative curvature along its mode. DFT relaxations from its two sides gave the structures before and after it. Those could stop at 0.05 eV/Å, so either may be a shelf and no true minimum.", "top_above_the_reactants_eV": {"rev-vdW-DF2": 0.77, "r²SCAN+rVV10": 0.79, "optB88-vdW": 0.71, "RPBE": 0.7, "range": "0.09 eV, 12% of their mean size (0.08 eV without RPBE)"}, "reaction_energy_eV": {"rev-vdW-DF2": 0.11, "r²SCAN+rVV10": 0.06, "optB88-vdW": 0.13, "RPBE": 0.18, "range": "0.12 eV, 100% of their mean size (0.07 eV without RPBE)", "signs": "agree"}, "rates": {"about": "By transition-state theory, at kT/h over the highest in free energy of the top and the two sides, with no tunnelling, diffusion or count of equivalent paths. Where two fragments meet, a constant is per site, and is to be multiplied by both coverages. The adsorbate's atoms vibrate harmonically on a rigid slab, with imaginary modes and those under 50 cm⁻¹ raised to that, which understates the entropy of what is loosely bound.", "°C": [200, 300, 400], "forward": {"rev-vdW-DF2_zero_point_change_to_the_top_eV": -0.15, "rev-vdW-DF2_prefactor_over_the_top_at_300_°C_per_s": "1.1e+14", "log10_rate_constant_per_s": {"rev-vdW-DF2": [7.2, 8.6, 9.5], "r²SCAN+rVV10": [7.1, 8.4, 9.4], "optB88-vdW": [7.9, 9.1, 9.9], "RPBE": [8.0, 9.2, 10.0], "range": [0.9, 0.8, 0.6], "range_without_RPBE": [0.8, 0.7, 0.5]}}, "backward": {"rev-vdW-DF2_zero_point_change_to_the_top_eV": -0.05, "rev-vdW-DF2_prefactor_over_the_top_at_300_°C_per_s": "8.8e+13", "log10_rate_constant_per_s": {"rev-vdW-DF2": [7.3, 8.5, 9.4], "r²SCAN+rVV10": [6.6, 8.0, 8.9], "optB88-vdW": [8.2, 9.3, 10.0], "RPBE": [8.8, 9.8, 10.5], "range": [2.2, 1.8, 1.6], "range_without_RPBE": [1.6, 1.3, 1.1]}}}, "in_rev-vdW-DF2": {"apart": {"CH2OH*": "C to 1 Ir; O to 1 Ir", "CH2*": "C to 2 Ir", "OH*": "O to 2 Ir"}, "along_the_path": {"before": {"eV_against_the_top_on_the_structures_mesh": -0.73, "parting_C1–O4_Å": 1.48, "bonded": "C to 1 Ir; O to 1 Ir"}, "top": {"eV_against_the_top_on_the_structures_mesh": 0.0, "parting_C1–O4_Å": 2.77, "bonded": "C to 1 Ir; O to 1 Ir"}, "after": {"eV_against_the_top_on_the_structures_mesh": -1.25, "parting_C1–O4_Å": 3.4, "bonded": "C to 3 Ir; H to 1 Ir; O to 1 Ir"}}, "at_the_top": {"bonds_to_the_slab_Å": {"C1–Ir(s)": [1.88], "O4–Ir(s)": [1.99]}, "own_bonds_Å": {"C1–H2": 1.1, "C1–H3": 1.1, "O4–H5": 0.98}, "bader_charge_e": -0.39, "bader_charges_e": {"C1": -0.13, "H2": 0.09, "H3": 0.07, "O4": -0.95, "H5": 0.54}, "work_function_eV": {"clean": 5.75, "with_it": 5.31}, "d_band_centre_of_the_bonded_atoms_when_clean_eV": -2.13, "largest_move_of_a_slab_atom_Å": 0.23, "wavenumbers_cm-1": "110i 82 109 121 159 214 496 715 768 878 924 1363 2962 3064 3605", "structure_Å": "C1 0.00 0.00 2.10; H2 0.43 0.82 2.69; H3 -0.46 -0.80 2.69; O4 -1.33 2.43 2.08; H5 -2.14 2.88 2.38; Ir(s) 0.03 -0.01 0.22; Ir(s) -1.34 2.39 0.09"}}, "notes": ["Past the top further bonds part, to give CH* + OH* + H*, so the path doesn't end at the equation's products, and any backward rate follows only from detailed balance."], "run_times": ["a search for a fragment's poses with the learned potential PET-MAD (101 atoms): 215 s on 16 vCPUs (AMD EPYC).", "a search for a step's saddles with the learned potential PET-MAD (101 atoms): 1,446 s on 16 vCPUs (AMD EPYC).", "rev-vdW-DF2 search for a saddle and its ends in our DFT code, with the learned potential PET-MAD choosing the steps (101 atoms): 2,320 s on 16 vCPUs (AMD EPYC).", "rev-vdW-DF2 relaxation of a slab in our DFT code (96 atoms): 58 s on 16 vCPUs (AMD EPYC).", "rev-vdW-DF2 single point on a slab in our DFT code, with a search for lower electronic states, 3 runs (96 to 101 atoms): 30 to 457 s each on 16 vCPUs (AMD EPYC).", "r²SCAN+rVV10 single point on a slab in our DFT code, with a search for lower electronic states, 2 runs (96 to 101 atoms): 201 to 206 s each on 16 vCPUs (AMD EPYC).", "optB88-vdW single point on a slab in our DFT code, with a search for lower electronic states, 2 runs (96 to 101 atoms): 52 to 54 s each on 16 vCPUs (AMD EPYC).", "RPBE single point on a slab in our DFT code, with a search for lower electronic states, 2 runs (96 to 101 atoms): 39 to 61 s each on 16 vCPUs (AMD EPYC).", "searches for saddles and their ends with a learned potential, and not DFT (101 atoms): 14 s on one shared H100.", "rev-vdW-DF2 force constants of an adsorbate by finite differences in our DFT code (101 atoms): 589 s on 16 vCPUs (AMD EPYC)."]}